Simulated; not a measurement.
{"formula": "CuMnHfS4", "space_group": "Imma", "property": "altermagnetism and spin splitting", "method": {"name": "r²SCAN", "program": "The DFT code and BoltzTraP2 26.3.1", "known_error": "Its classing of a given order agreed with a second analysis for all 137 antiferromagnets in our tests, and r²SCAN overstated the largest splitting by 40% in the one metal that we set against photoemission (Yang et al., arXiv:2405.12575)."}, "notes": ["These values belong to the calculated collinear order, which may well not be the real one, and another order would have others.", "A mean splitting is over a k-mesh with points where symmetry allows no splitting, which in our tests made it typically 5% too low, and can hide most of a small one.", "The remaining notes are on the crystal's structure and ground state.", "r²SCAN can give a metal moments that are too large, or that the real one lacks, and can choose the wrong order."], "caution": "The crystal's structure or ground state is in some doubt; see the notes after the results.", "values": {"is_altermagnet": true, "largest_spin_moment_within_a_sphere_μB": 3.76, "wave_type": "d", "mean_splitting_in_the_top_1_eV_of_filled_states_eV": 0.054, "mean_splitting_in_the_bottom_1_eV_of_empty_states_eV": 0.081, "largest_splitting_in_those_filled_states_eV": 0.413, "largest_spin_polarisation_of_a_current_percent": 23, "is_clearly_below_other_sorts_of_order": false, "best_other_order_less_best_altermagnet_meV_per_magnetic_atom": 1.8}, "structure": {"cell": {"a": 7.162, "b": 7.097, "c": 10.498}, "sites": [["Cu", "4e", 0, 0.25, 0.6124], ["Mn", "4a", 0, 0, 0], ["Hf", "4c", 0.25, 0.25, 0.25], ["S", "8h", 0, 0.0014, 0.2506], ["S", "8i", 0.2308, 0.25, 1.005]], "relaxed_in": "r²SCAN", "starting_structure": "a calculated one, made by putting other elements into a structure from the Materials Project or the Crystallography Open Database and relaxing it with the learned potential PET-OMat"}, "ground_state": {"method": "r²SCAN", "program": "dft", "energy_above_hull_meV_per_atom": 2, "magnetic_order": "antiferromagnetic", "kind_of_order_is_decided_in_this_method": false}, "notes_on_the_results": {"notes": ["In the calculated order, spins are opposed in all of the Mn–Mn pairs at 3.55 Å. The real crystal's pattern can be another.", "It is an altermagnet, of d-wave type. No translation or inversion takes one spin's atoms to the other's, but a twofold rotation does. So the two spins' bands are split, with a sign that changes across two surfaces through Γ. Of the orders that were searched, the best that isn't an altermagnet lies within 4 meV per Mn of it, which is too close to rank. An order that alternates from cell to cell is no altermagnet. For each of the 4 distinct ways to double the cell, the one that is most like this order was also run, with no atom moved from this order's own relaxed structure. The lowest of those, which alternates across the (101) planes, lies 25 meV per Mn higher. The energy that is given for the best other order counts the lowest of the doubled cells too.", "The splittings leave out spin–orbit coupling, and are between each band and the same band of the other spin at its k-point. The largest splitting found in the top 1 eV of the filled states is 0.41 eV, between −0.39 and +0.03 eV from the Fermi level, at the zone-boundary point k = (0, 0.5, 0.5). Bands are paired in order of energy, which understates a splitting where they cross. By BoltzTraP2, at 300 K and with one relaxation time for both spins, a current is polarised by up to 23%, one way along [0 1 1] and the other way along [0 1 −1]. Here k is in the reciprocal axes of the conventional cell.", "The remaining notes are on the crystal's structure and ground state.", "The magnetic order is undecided, since the lowest states are too close to rank with confidence.", "Against the structure on which the magnetic orders were first compared, the lowest one's relaxation strains the crystal by up to 3.2% and shifts atoms by up to 0.06 Å.", "The ground state's bands, in r²SCAN, touch or overlap only slightly, and that functional can close a real gap."]}, "run_times": {"this_property": ["BoltzTraP2, band interpolation and Boltzmann transport for one spin (14 atoms, 6 bands, 214 irreducible k-points): 3 s on 16 vCPUs (Intel Xeon).", "r²SCAN single point, 5 runs (spin-polarised): from 22 s (14 atoms, 6×6×6 k-mesh) to 90 s (28 atoms, 108 k-points) on 16 vCPUs (AMD EPYC), summing to 4.8 min.", "Together these used 78 vCPU-minutes."]}}